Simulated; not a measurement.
{"formula": "ZnMn2O4", "space_group": "I4_1/amd", "property": "the optical frequencies, with the atoms that move in each", "method": {"name": "lattice dynamics at Γ, starting from the crystal as relaxed in r²SCANh", "program": "our DFT code", "run_in": "r²SCANh", "as_run": ["Our DFT code calculated the vibrations at Γ from displacements in r²SCANh, for the relaxed crystal, in its magnetic order and averaged over that order's domains. The force constants come from a coarser k-mesh than usual, on which soft polar vibrations come out too soft."], "in_general": "The harmonic frequencies at the zone centre of the primitive cell are calculated in the ground state's own method and magnetic order, for a metal or an insulator. They leave out the longitudinal shift, anharmonicity and the rest of the zone, so they can't show that a crystal is stable. Against 15 or more crystals' measurements, r²SCAN's and HSE06's highest frequency was typically 2 or 3% off, more if soft. Our DFT code gives the force constants, or VASP the forces on displaced atoms, from which our own scripts take them. The scripts impose the crystal's symmetry and the acoustic sum rule, and find the modes."}, "notes": ["Our DFT code calculated the vibrations at Γ from displacements in r²SCANh, for the relaxed crystal, in its magnetic order and averaged over that order's domains. The force constants come from a coarser k-mesh than usual, on which soft polar vibrations come out too soft."], "values": {"lowest_optical_vibration_at_Γ_in_cm⁻¹": 130, "highest_vibration_at_Γ_without_the_longitudinal_shift_in_cm⁻¹": 693}, "structure": {"origin_choice": 2, "cell": {"a": 5.692, "c": 9.243}, "sites": [["Zn", "4a", 0, 0.75, 0.125], ["Mn", "8d", 0, 0, 0.5], ["O", "16h", 0, 0.0246, 0.2545]], "relaxed_in": "r²SCANh", "starting_structure": "a measured one from the Crystallography Open Database"}, "notes_on_the_results": {"notes": ["Optical vibrations at Γ in cm⁻¹, each with the element that has the largest share of its kinetic energy: 130 (×2, 71% Mn), 166 (×2, 59% Mn), 173 (86% Zn), 173 (×2, 92% Zn), 179 (57% Zn), 211 (97% Mn), 227 (83% Mn), 257 (×2, 44% Mn), 283 (91% Mn), 293 (73% O), 305 (×2, 96% O), 326 (100% O), 370 (87% O), 371 (×2, 70% O), 386 (100% O), 392 (72% Mn), 398 (52% Mn), 400 (100% O), 469 (61% O), 485 (83% O), 492 (×2, 96% O), 509 (×2, 67% O), 538 (91% O), 603 (×2, 100% O), 614 (80% O), 626 (×2, 71% O), 648 (99% O), 673 (88% O), 693 (100% O). In a polar crystal these are the transverse frequencies.", "Each element's frequency in cm⁻¹, if one of its atoms moved in every primitive cell, all in step, with the other atoms held, as a root mean square over sites and directions: Zn 203, Mn 319 and O 477. The root mean square of all the frequencies at Γ, with the three acoustic ones as zero, is 406 cm⁻¹."]}, "run_times": {"this_calculation": ["Our DFT code, r²SCANh finite-difference Γ-point phonons with their ground state (14 atoms, 3×3×3 k-mesh, spin-polarised): 27 min on 16 vCPUs (AMD EPYC)."]}}